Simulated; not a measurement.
{"formula": "MnCrSb2O8", "space_group": "Cmmm", "property": "lattice thermal conductivity", "of": {"temperature_K": 600}, "method": {"name": "the phonons' Boltzmann equation with three-phonon, four-phonon and isotope scattering but none by spins, and wave-like tunnelling between branches, on forces from r²SCAN+U", "program": "The DFT code, phono3py 4.13 and FourPhonon 1.3, with our own scripts for the force constants", "known_error": "In our test of r²SCAN near 300 K on 44 crystals that are bonded in three dimensions, it lay typically 13% above single crystals' measured values and 50% above polycrystals', and one in ten was off by a factor of 2. None of those was a metal or a magnet, or held hydrogen."}, "notes": ["The conductivity is a mean over directions, for the perfect lattice as it is at 0 K, whether or not that survives to this temperature.", "The force constants were fitted to the forces in 58 randomly displaced supercells, with Born charges found by perturbation theory with PBEsol+U, on the crystal as relaxed in that, with a U of 2.8 eV on Cr and 3.9 eV on Mn.", "The strongest bonds set the cubic forces' share, which says little of a loosely held atom.", "The carriers' medians are weighted by the heat that each mode carries, and that of the free path needn't be the product of the other two. These medians follow whichever modes still carry the heat, so more scattering can raise them.", "The carriers' speed along a direction is only its part that way, and the figures that name no direction are of the mean.", "Branches are counted from the lowest at each wavevector.", "The phonons' mesh has 686 wavevectors, and a listed mode's share of the heat is that of all its equivalent wavevectors together. The modes nearest Γ also stand for the longer waves that the mesh misses, so their shares, and those of the lowest frequencies, depend on the mesh.", "Tunnelling between branches is in the conductivity, and is left out of the shares of the heat and of the medians.", "The crystal is taken as perfectly ordered, and any mixing of its elements on one kind of site, as in a solid solution, would usually lower the conductivity, and greatly if their masses differ widely.", "An element's sites are numbered in the order in which the structure lists them.", "The heat capacity and the diffusivity too are the vibrations' alone.", "Wavevectors q are in the reciprocal axes of the conventional cell.", "The values leave out spin–orbit coupling.", "The remaining notes are on the crystal's structure and ground state.", "In our tests on oxides, the gap in r²SCAN with a U missed measured ones by 0.5 eV on average, and was about as often too wide as too narrow.", "r²SCAN+U can choose the wrong magnetic order, or give one to a crystal that really has none."], "structure": {"cell": {"a": 6.42, "b": 6.768, "c": 6.093}, "sites": [["Mn", "2a", 0, 0, 0], ["Cr", "2d", 0, 0, 0.5], ["Sb", "4l", 0, 0.5, 0.2485], ["O", "4i", 0, 0.3117, 0], ["O", "4j", 0, 0.3068, 0.5], ["O", "8o", 0.1932, 0, 0.2486]], "relaxed_in": "r²SCAN+U (U = 1.7 eV on Mn and 1 eV on Cr)", "starting_structure": "a calculated one from the Alexandria database"}, "values": {"conductivity_W_per_m_K": 12, "conductivity_by_axis_W_per_m_K": {"a": 12, "b": 7.7, "c": 17}, "isotopically_pure_conductivity_W_per_m_K": 12, "conductivity_in_100_nm_grains_W_per_m_K": 8.9, "conductivity_by_axis_within_one_100_nm_grain_W_per_m_K": {"a": 8.2, "b": 5.3, "c": 13}, "frequency_below_which_heat_is_carried_in_100_nm_grains_cm-1": {"50%": 134, "90%": 319}, "percent_of_heat_by_the_lowest_three_branches_in_100_nm_grains": 53, "lattice_thermal_diffusivity_mm2_per_s": 3.6, "isochoric_heat_capacity_MJ_per_m3_K": 3.42, "heat_carriers": {"median_free_path_nm": 19, "median_speed_km_per_s": 3.8, "median_lifetime_ps": 5.1, "percent_of_heat_capacity_that_carries_half_the_heat": 1.8}, "heat_carriers_along_the_best_direction": {"median_speed_km_per_s": 3.4, "median_lifetime_ps": 3.0, "percent_of_heat_capacity_that_carries_half_the_heat": 1.8}, "heat_carriers_along_the_worst_direction": {"median_speed_km_per_s": 2.7, "median_lifetime_ps": 5.9, "percent_of_heat_capacity_that_carries_half_the_heat": 0.61}, "frequency_below_which_heat_is_carried_cm-1": {"50%": 112, "90%": 281}, "percent_of_heat_by_frequency_cm-1": {"0 to 50": 13, "50 to 100": 33, "100 to 150": 22, "150 to 200": 10, "200 to 250": 9, "250 to 300": 4, "300 to 350": 4, "over 350": 5}, "percent_of_heat_by_branch": {"1": 25, "2": 19, "3": 20, "4": 9, "5": 3, "6": 3, "7 to 36": 22}, "modes_that_carry_the_most_heat": [{"branch": 3, "at": "q = (0, 0, 1/7)", "equivalent_wavevectors": 2, "frequency_cm-1": 69, "speed_km_per_s": 8.8, "lifetime_ps": 28, "percent_of_heat": 3.3}, {"branch": 3, "at": "q = (1/7, 1/7, 0)", "equivalent_wavevectors": 4, "frequency_cm-1": 70, "speed_km_per_s": 8.1, "lifetime_ps": 15, "percent_of_heat": 2.4}, {"branch": 3, "at": "q = (0, 1/7, 1/7)", "equivalent_wavevectors": 4, "frequency_cm-1": 81, "speed_km_per_s": 7.9, "lifetime_ps": 14, "percent_of_heat": 2.2}, {"branch": 1, "at": "q = (0, 1/7, 0)", "equivalent_wavevectors": 2, "frequency_cm-1": 19, "speed_km_per_s": 2.7, "lifetime_ps": 220, "percent_of_heat": 2.1}, {"branch": 2, "at": "q = (1/7, 0, 1/7)", "equivalent_wavevectors": 4, "frequency_cm-1": 57, "speed_km_per_s": 5.2, "lifetime_ps": 28, "percent_of_heat": 1.9}, {"branch": 1, "at": "q = (1/7, 0, 0)", "equivalent_wavevectors": 2, "frequency_cm-1": 20, "speed_km_per_s": 2.7, "lifetime_ps": 180, "percent_of_heat": 1.9}, {"branch": 2, "at": "q = (0, 1/7, 0)", "equivalent_wavevectors": 2, "frequency_cm-1": 28, "speed_km_per_s": 3.8, "lifetime_ps": 85, "percent_of_heat": 1.7}, {"branch": 3, "at": "q = (1/7, 0, 0)", "equivalent_wavevectors": 2, "frequency_cm-1": 67, "speed_km_per_s": 8.8, "lifetime_ps": 13, "percent_of_heat": 1.4}], "heat_capacity_weighted_anharmonic_linewidth_percent_of_frequency": 2.2, "cubic_forces_at_classical_thermal_displacements_percent_of_harmonic": 19, "four_phonon_percent_of_heat_carrying_phonons_scattering": 7, "tunnelling_percent_of_conductivity": 5}, "ground_state": {"method": "r²SCAN+U", "program": "dft", "energy_above_hull_meV_per_atom": 18, "magnetic_order": "antiferromagnetic"}, "notes_on_the_results": {"notes": ["The forces are those of the antiferromagnetic state that was calculated, at 0 K. Its spins or orbitals then have less symmetry than the crystal, so the fit averages the force constants over their domains, and misses the harmonic forces by 1.3%. Heat that the spins carry is left out, and so is their scattering of phonons. That scattering would lower the lattice's part, above all where the spins are disordered. In our test at 300 K, MnF₂, MnO and MnTe, and NiO and Fe₂O₃ with a U, came out at 0.7 to 1.4 times their measured conductivities, but Cr₂O₃ at 3.4 times.", "The conductivity would be 8% higher without four-phonon scattering, and 1% lower in the relaxation-time approximation.", "Our own correction for the longest sound waves, which phono3py's mesh samples poorly, gives 10% of the conductivity.", "The grains' walls are taken to scatter every phonon. The conductivity in grains includes 0.61 W/(m K) of tunnelling, which was calculated again with the walls' scattering added to the modes' widths. The values by axis within one grain include tunnelling.", "Tunnelling isn't calculated again for the mean values without four-phonon scattering and with one isotope of each element, but is held at 0.60 W/(m K).", "By the fitted force constants, the lowest optical mode at Γ is 123 cm⁻¹, with 100% of its kinetic energy on O (56% on O3 and 25% on O1); and the lowest mode of the waves that double the cell, at q = (0, 0, 1/2), is 91 cm⁻¹, moving the atoms mostly along a, with 48% of its kinetic energy on Sb, 29% on O (15% on O2 and 14% on O3) and 23% on Cr. A mode can be low because its atoms are heavy, so these shares needn't show which atom is held most loosely.", "A separate calculation of its harmonic spectrum, by frozen waves, found no imaginary mode at its own wavevectors."]}, "run_times": {"this_property": ["Drawing of randomly displaced supercells: 2 s on 4 vCPUs (AMD EPYC).", "r²SCAN+U single point, 62 runs (spin-polarised): from 25 s (96 atoms, 6 k-points) to 2.6 min (120 atoms, 12 k-points) on 16 vCPUs (AMD EPYC), summing to 72 min.", "PBEsol+U single point, 4 runs (24 atoms, spin-polarised): from 12 s (24 k-points, light settings) to 15 s (36 k-points) on 4 vCPUs (AMD EPYC), summing to 54 s.", "PBEsol+U single point (24 atoms, 144 k-points, spin-polarised): 17 s on 16 vCPUs (AMD EPYC).", "PBEsol+U search for the lowest filling of the orbitals, 2 runs (24 atoms, 18 k-points, spin-polarised, light settings): 10 to 13 s each on 4 vCPUs (AMD EPYC).", "PBEsol+U relaxation (24 atoms, 36 k-points, spin-polarised, 6 steps): 13 s on 16 vCPUs (AMD EPYC).", "PBEsol+U single point with band energies, 2 runs (24 atoms, 144 k-points, spin-polarised): 16 s (bands at 26 k-points) and 32 s (bands at 104 k-points) on 16 vCPUs (AMD EPYC).", "PBEsol+U DFPT permittivity and Born charges with their ground state (24 atoms, 105 k-points, further k-points of its own for the field's response, spin-polarised): 84 s on 16 vCPUs (AMD EPYC).", "phono3py and FourPhonon, phonon Boltzmann transport with three-phonon scattering and randomly sampled four-phonon processes, after a fit of force constants to given forces (12 atoms, 686 three-phonon q-points): 4.0 min on 16 vCPUs (AMD EPYC).", "Together these used 21 vCPU-hours."]}}